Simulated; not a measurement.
{"formula": "Sc6Pt2O", "space_group": "P2_1/c", "property": "relaxed structure and formation energy", "method": {"name": "r²SCAN", "program": "dft", "known_error": "On alloys and other crystals with few anions or none in our tests, it missed measured formation enthalpies by 0.05 eV per atom and volumes by 1.5% on average. Its competing phases and elements may have used any of our builds. Put on one zero, their energies agreed within 0.13 meV per atom in nine of ten, but about one magnetic run in fifty ended in another state."}, "notes": ["A learned potential took the relaxation's first steps, and DFT finished it. No distortion of lower symmetry was looked for, except any that an order of spins or orbitals brings, so the crystal may be unstable against one.", "The values with spin–orbit coupling rest on a further run, with no atom moved. All the others leave it out.", "The hull is built from a list of measured and predicted phases of these elements, in the same method. Most of those were relaxed by a learned potential and then loosely by DFT, which in a few left the potential's cell as it was.", "In our tests the cohesive energies of 22 transition metals missed by 0.4 eV per atom on average, and a compound carries its elements' errors in proportion.", "The states at the Fermi level are averaged over about 0.1 eV.", "A label such as Sc1 counts that element's sites, in the structure's order.", "The formation energy is relative to hcp Sc (ferromagnetic in r²SCAN, unlike the real metal; the moments lower that metal by about 40 meV per Sc atom), fcc Pt and O₂ molecules.", "Our list of phases has no other structure of this formula, so none was compared."], "values": {"formation_energy_eV_per_atom": -1.393, "energy_above_hull_meV_per_atom": 38, "cohesive_energy_eV_per_atom": 5.66, "band_gap_eV": 0.0, "states_at_fermi_level_per_eV_per_atom": 0.29, "unenhanced_sommerfeld_coefficient_mJ_per_K2_per_mol_of_atoms": 0.69, "density_g_per_cm3": 6.74, "volume_Å3_per_atom": 18.51, "magnetic_order": "none", "formation_energy_with_spin_orbit_eV_per_atom": -1.392, "band_gap_with_spin_orbit_eV": 0.0, "states_at_fermi_level_with_spin_orbit_per_eV_per_atom": 0.31, "dimensions_of_bonding": 3, "is_polar": false, "nearest_neighbours_Å": {"Sc–O": 2.2, "Sc–Pt": 2.73}, "neighbours": {"Sc1": "1 O at 2.28 Å, 4 Pt (2 at 2.74 to 2.79 and 2 at 3.38 to 3.55 Å) and 9 Sc at 3.05 to 3.61 Å", "Sc2": "1 O at 2.26 Å, 3 Pt (1 at 2.84 and 2 at 2.89 Å) and 9 Sc at 3.04 to 3.61 Å", "Sc3": "1 O at 2.20 Å, 3 Pt (1 at 2.73, 1 at 2.77 and 1 at 2.84 Å) and 8 Sc at 3.04 to 3.21 Å", "Pt": "9 Sc (8 at 2.73 to 2.89 and 1 at 3.38 Å) and 1 Pt at 3.15 Å", "O": "6 Sc (2 at 2.20, 2 at 2.26 and 2 at 2.28 Å) [OSc₆ octahedron]"}, "lowest_mixture_of_other_formulas": [{"formula": "Sc3PtO", "space_group": "I4/mcm", "share_of_atoms": 0.556, "formation_energy_eV_per_atom": -1.947, "structure_is_by_analogy": true}, {"formula": "Sc2Pt", "space_group": "Pnma", "share_of_atoms": 0.333, "formation_energy_eV_per_atom": -1.047, "structure_is_from": "the Materials Project"}, {"formula": "Sc", "share_of_atoms": 0.111}], "energy_above_that_mixture_meV_per_atom": 38}, "structure": {"cell": {"a": 5.919, "b": 8.177, "c": 8.292, "beta": 123.9}, "sites": [["Sc", "4e", 0.1823, 0.0349, 0.3231], ["Sc", "4e", 0.2216, 0.741, 0.5649], ["Sc", "4e", 0.3447, 0.1353, 0.0321], ["Pt", "4e", 0.2693, 0.0725, 0.6818], ["O", "2a", 0, 0, 0]], "relaxed_in": "r²SCAN", "before_relaxation": {"source": "a calculated one from the Alexandria database", "space_group": "P2_1/c", "cell": {"a": 5.936, "b": 8.212, "c": 8.354, "beta": 123.89}, "sites": [["Sc", "4e", 0.1833, 0.0348, 0.3219], ["Sc", "4e", 0.2214, 0.7415, 0.5647], ["Sc", "4e", 0.3447, 0.1355, 0.0309], ["Pt", "4e", 0.2705, 0.0722, 0.6808], ["O", "2a", 0, 0, 0]]}}, "notes_on_the_results": {"notes": ["The relaxed crystal is itself among the listed phases, one from Alexandria.", "No lower state came from starting with parallel spins.", "It has no gap, as the valence and conduction bands overlap, by at least 0.23 eV.", "With spin–orbit coupling it has no gap, as the valence and conduction bands overlap by at least 0.22 eV. Without it there is none, as they overlap by at least 0.23 eV. The two overlaps come from different k-points, so a change in them needn't all be the coupling's."]}, "run_times": {"relaxation_and_ground_state": ["The learned potential PET-MAD, first guess at the structure, which DFT may not use (18 atoms): 18 s on 4 vCPUs (AMD EPYC).", "r²SCAN single point, 2 runs (18 atoms): 23 s (90 k-points, light settings) and 61 s (36 k-points, spin-polarised) on 4 vCPUs (Intel Xeon).", "r²SCAN single point, 3 runs (18 atoms): from 11 s (90 k-points, spin-polarised, light settings) to 27 s (252 k-points) on 16 vCPUs, summing to 52 s.", "r²SCAN relaxation (18 atoms, 120 k-points, 6 steps): 24 s on 16 vCPUs (Intel Xeon).", "r²SCAN single point with band energies, 3 runs (18 atoms, 144 k-points): from 13 s (bands at 15 k-points) to 25 s (bands at 231 k-points) on 16 vCPUs, summing to 61 s.", "r²SCAN single point with density of states (18 atoms, 60 k-points, 480-point k-mesh for the density of states): 21 s on 16 vCPUs (Intel Xeon).", "r²SCAN+SOC single point with density of states (18 atoms, 60 k-points, 480-point k-mesh for the density of states): 2.4 min on 16 vCPUs (Intel Xeon).", "r²SCAN+SOC single point with band energies (18 atoms, 60 k-points, bands at 15 k-points): 25 s on 16 vCPUs (AMD EPYC).", "Together these used 93 vCPU-minutes."]}}